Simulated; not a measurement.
{"material": "SnSe₂ on HfSe₃", "family": "stacked monolayers of unlike semiconductors", "design": {"first": "HfSe3", "second": "SnSe2"}, "what": "The band offsets of one monolayer on another. The barrier for an electron is the second sheet's conduction edge less the first's, and for a hole the first's valence edge less the second's. Where a sheet's two faces are of different elements, the one named last faces the other sheet. A polar sheet's free structure may be given either way up. No sheet's stability was tested. Structures are Cartesian, in Å.", "method": "The programs are VASP 6.6.1 (our patched build r9) and our DFT code, both without spin polarisation. Each free sheet is relaxed in r²SCAN+rVV10 in VASP, within its structure type, after a rough relaxation in PBEsol. Its band edges against the vacuum are from HSE06 in VASP, plus a shift by spin–orbit coupling. Its r²SCAN edges, which are given for comparison, are also VASP's, without the coupling. For HfSe₃, the spin–orbit shift is from r²SCAN in VASP. For SnSe₂, the spin–orbit shift is from r²SCAN in VASP. A slightly strained common cell gives the spacing, the binding and the dipole that joining makes, which is added to the offsets. The stack is relaxed in r²SCAN+rVV10 in VASP, with no dipole correction, and then in our DFT code, with a dipole correction, to forces of 0.03 eV/Å. Its binding and dipole are from single points in r²SCAN+rVV10 in our DFT code, with a dipole correction and without spin–orbit coupling. The common cell stands for a twisted or incommensurate stack, on which the spacing and binding depend. The sheets' mixing of states and screening of each other are left out, as are excitons, and an alloy is one ordered cell. The check against measurements used only VASP, with spin–orbit shifts from r²SCAN, so the steps in our DFT code are untested against measurement.", "check_against_measurements": {"summary": "No barrier for electrons was scored against a measurement in this family. Five between dichalcogenides of Mo, W or Pt were missed by 0.07 eV on average (Baranowski 2017, Li 2021, Catanzaro 2023, Zhao 2024, Zhang 2025). The one that was found for another sheet, from MoS₂ into BN, is converted from two measurements for holes that disagree (Xing 2020, Huberich 2026), and the calculation is 1.3 eV under their mean. The barrier for holes failed its check, mostly through doubtful measurements that it missed by up to 2.8 eV, as from WSe₂ into SnS₂ (Zribi 2019). It was 0.4 to 0.5 eV too small into BN from three dichalcogenides (Ulstrup 2019, Sushko 2020, Magorrian 2022), and 0.4 too large from MoSe₂ into PbI₂ (Xiao 2020). From WS₂ into GaS it is 0.97 eV, against 0.58 for stoichiometric GaS and 0.92 for a sulphur-poor film (Lu 2021). The least change below is a guess from those misses. No binding energy was checked.", "properties": {"barrier for electrons": {"bar": "unchecked", "least_change_taken_as_resolved": "0.6 eV"}}, "failed": {"barrier for holes": "an error in a change of 1.12 eV, against a bar of 0.35 and 1.07 for predicting no change, mostly through three doubtful measurements among nine"}}, "caution": "Some of these results are doubtful; see the notes after them.", "first": {"name": "HfSe3", "formula": "HfSe3", "structure_type": "chains of trigonal prisms, like ZrSe₃", "edges_against_the_facing_vacuum_eV": {"r2SCAN": {"valence": -5.581, "conduction": -4.835}, "HSE06": {"valence": -5.812, "conduction": -4.623}, "HSE06_with_spin_orbit_shift": {"valence": -5.667, "conduction": -4.614}}, "edges_in_this_cell's_zone": ["Γ", "0.60 Å⁻¹ from Γ"], "gap_eV": 1.053, "least_direct_gap_eV": 1.245, "vacuum_rise_from_far_to_facing_side_eV": 0.0, "before_relaxing": {"symbols": ["Se", "Hf", "Se", "Se", "Hf", "Se", "Se", "Se"], "cell": [[3.7495, 0.0, 0.0], [0.0, 5.448172, 0.0], [0.0, 0.0, 20.192354]], "positions": [[2.812125, 4.730988, 7.0], [0.937375, 3.537263, 8.615598], [2.812125, 2.343537, 7.0], [2.812125, 3.537263, 10.597301], [2.812125, 0.813177, 11.576756], [0.937375, 0.813177, 9.595053], [0.937375, 5.067623, 13.192354], [0.937375, 2.006902, 13.192354]]}, "relaxed": {"symbols": ["Se", "Hf", "Se", "Se", "Hf", "Se", "Se", "Se"], "cell": [[3.722391, 0.0, 0.0], [0.0, 5.417273, 0.0], [0.0, 0.0, 20.156427]], "positions": [[2.791793, 4.696473, 7.0], [0.930598, 3.517202, 8.612925], [2.791793, 2.337931, 7.0], [2.791793, 3.517202, 10.576239], [2.791793, 0.808565, 11.543501], [0.930598, 0.808565, 9.580187], [0.930598, 5.046568, 13.156427], [0.930598, 1.987836, 13.156427]]}}, "second": {"name": "SnSe2", "formula": "SnSe2", "structure_type": "octahedra, like CdI₂", "edges_against_the_facing_vacuum_eV": {"r2SCAN": {"valence": -6.34, "conduction": -5.214}, "HSE06": {"valence": -6.574, "conduction": -5.08}, "HSE06_with_spin_orbit_shift": {"valence": -6.52, "conduction": -5.068}}, "edges_in_this_cell's_zone": ["Γ", "M"], "gap_eV": 1.452, "least_direct_gap_eV": 1.83, "vacuum_rise_from_far_to_facing_side_eV": -0.0, "before_relaxing": {"symbols": ["Se", "Sn", "Se"], "cell": [[3.7037, 0.0, 0.0], [-1.85185, 3.207498, 0.0], [0.0, 0.0, 16.922763]], "positions": [[-0.0, 2.138332, 7.0], [0.0, 0.0, 8.461381], [1.85185, 1.069166, 9.922763]]}, "relaxed": {"symbols": ["Se", "Sn", "Se"], "cell": [[3.819432, 0.0, 0.0], [-1.909716, 3.307725, 0.0], [0.0, 0.0, 17.158352]], "positions": [[-0.0, 2.20515, 7.0], [-0.0, 0.0, 8.579176], [1.909716, 1.102575, 10.158352]]}}, "alignment": "type II, with electrons in SnSe₂ and holes in HfSe₃, 0.71 eV apart", "barriers_from_first_into_second_eV": {"electron": -0.348, "hole": 0.747}, "stack": {"principal_strains": [[0.0216, 0.0007], [-0.0007, -0.0202]], "spacing_A": 3.452, "rigid_binding_meV_per_A2": 14.88, "rise_of_second_sheet_by_the_dipole_eV": 0.106, "before_relaxing": {"symbols": ["Se", "Hf", "Se", "Se", "Hf", "Se", "Se", "Se", "Se", "Hf", "Se", "Se", "Hf", "Se", "Se", "Se", "Se", "Hf", "Se", "Se", "Hf", "Se", "Se", "Se", "Se", "Hf", "Se", "Se", "Hf", "Se", "Se", "Se", "Se", "Hf", "Se", "Se", "Hf", "Se", "Se", "Se", "Se", "Hf", "Se", "Se", "Hf", "Se", "Se", "Se", "Se", "Sn", "Se", "Se", "Sn", "Se", "Se", "Sn", "Se", "Se", "Sn", "Se", "Se", "Sn", "Se", "Se", "Sn", "Se", "Se", "Sn", "Se", "Se", "Sn", "Se", "Se", "Sn", "Se", "Se", "Sn", "Se"], "cell": [[6.59421, 0.0, 0.0], [-0.247862, 18.7572, 0.0], [0.0, 0.0, 26.590779]], "positions": [[6.419041, 10.57611, 7.0], [-0.062766, 12.819743, 8.612925], [4.487088, 11.937177, 7.0], [5.453064, 11.256643, 10.576239], [3.234339, 12.819744, 11.543501], [4.312718, 14.382843, 9.580187], [1.189983, 11.937176, 13.156427], [5.278694, 13.70231, 13.156427], [4.262281, 7.44991, 7.0], [4.374684, 9.693543, 8.612925], [2.330328, 8.810977, 7.0], [3.296305, 8.130443, 10.576239], [1.077579, 9.693544, 11.543501], [2.155958, 11.256643, 9.580187], [5.627434, 8.810976, 13.156427], [3.121935, 10.57611, 13.156427], [2.105521, 4.32371, 7.0], [2.217924, 6.567343, 8.612925], [0.173569, 5.684777, 7.0], [1.139545, 5.004243, 10.576239], [5.51503, 6.567344, 11.543501], [-0.000801, 8.130443, 9.580187], [3.470674, 5.684776, 13.156427], [0.965175, 7.449909, 13.156427], [6.542972, 1.19751, 7.0], [0.061165, 3.441143, 8.612925], [4.611019, 2.558577, 7.0], [5.576995, 1.878043, 10.576239], [3.35827, 3.441144, 11.543501], [4.436649, 5.004243, 9.580187], [1.313914, 2.558576, 13.156427], [5.402626, 4.323709, 13.156427], [4.13835, 16.82851, 7.0], [4.498615, 0.314943, 8.612925], [2.206397, 18.189577, 7.0], [3.172374, 17.509044, 10.576239], [1.20151, 0.314944, 11.543501], [2.27989, 1.878043, 9.580187], [5.503503, 18.189577, 13.156427], [3.245866, 1.197509, 13.156427], [1.98159, 13.70231, 7.0], [2.093993, 15.945943, 8.612925], [0.049638, 15.063377, 7.0], [1.015614, 14.382843, 10.576239], [5.391098, 15.945944, 11.543501], [-0.124732, 17.509043, 9.580187], [3.346743, 15.063377, 13.156427], [0.841244, 16.82851, 13.156427], [4.507851, 15.17576, 19.590779], [3.384029, 17.05148, 18.011603], [2.30978, 15.17576, 16.432427], [1.235532, 13.30004, 19.590779], [0.11171, 15.17576, 18.011603], [5.631672, 13.30004, 16.432427], [4.557423, 11.42432, 19.590779], [3.433602, 13.30004, 18.011603], [2.359353, 11.42432, 16.432427], [1.285104, 9.5486, 19.590779], [0.161283, 11.42432, 18.011603], [5.681244, 9.5486, 16.432427], [4.606995, 7.67288, 19.590779], [3.483174, 9.5486, 18.011603], [2.408925, 7.67288, 16.432427], [1.334676, 5.79716, 19.590779], [0.210855, 7.67288, 18.011603], [5.730817, 5.79716, 16.432427], [4.656568, 3.92144, 19.590779], [3.532747, 5.79716, 18.011603], [2.458498, 3.92144, 16.432427], [1.384249, 2.04572, 19.590779], [0.260428, 3.92144, 18.011603], [5.780389, 2.04572, 16.432427], [4.70614, 0.17, 19.590779], [3.582319, 2.04572, 18.011603], [2.50807, 0.17, 16.432427], [1.185959, 17.05148, 19.590779], [0.31, 0.17, 18.011603], [5.582099, 17.05148, 16.432427]]}, "relaxed": {"symbols": ["Se", "Hf", "Se", "Se", "Hf", "Se", "Se", "Se", "Se", "Hf", "Se", "Se", "Hf", "Se", "Se", "Se", "Se", "Hf", "Se", "Se", "Hf", "Se", "Se", "Se", "Se", "Hf", "Se", "Se", "Hf", "Se", "Se", "Se", "Se", "Hf", "Se", "Se", "Hf", "Se", "Se", "Se", "Se", "Hf", "Se", "Se", "Hf", "Se", "Se", "Se", "Se", "Sn", "Se", "Se", "Sn", "Se", "Se", "Sn", "Se", "Se", "Sn", "Se", "Se", "Sn", "Se", "Se", "Sn", "Se", "Se", "Sn", "Se", "Se", "Sn", "Se", "Se", "Sn", "Se", "Se", "Sn", "Se"], "cell": [[6.59421, 0.0, 0.0], [-0.247862, 18.7572, 0.0], [0.0, 0.0, 26.858913]], "positions": [[6.507092, 10.580939, 7.053337], [0.020193, 12.808025, 8.650653], [4.564417, 11.913988, 7.054249], [5.533889, 11.241997, 10.59589], [3.315623, 12.80876, 11.572248], [4.394356, 14.37021, 9.620171], [1.262946, 11.908003, 13.1681], [5.378625, 13.705654, 13.130661], [4.349963, 7.457483, 7.044658], [4.45554, 9.682995, 8.644794], [2.407274, 8.790735, 7.043589], [3.373647, 8.114925, 10.586581], [1.159524, 9.67609, 11.567289], [2.238478, 11.24469, 9.624534], [5.694945, 8.771386, 13.136781], [3.206044, 10.574035, 13.179083], [2.193021, 4.329084, 7.033775], [2.297543, 6.557165, 8.632523], [0.249292, 5.660946, 7.035405], [1.219226, 4.990339, 10.576663], [5.59217, 6.548328, 11.547289], [0.081792, 8.121209, 9.61054], [3.552666, 5.660117, 13.158316], [1.037637, 7.429735, 13.147295], [6.632037, 1.196827, 7.035301], [0.143619, 3.428468, 8.627346], [4.688173, 2.528601, 7.035188], [5.661378, 1.868208, 10.576188], [3.434126, 3.433562, 11.548197], [4.515482, 4.990669, 9.599253], [1.384418, 2.519745, 13.149101], [5.486766, 4.314496, 13.137063], [4.229102, 16.826234, 7.043035], [4.583537, 0.301617, 8.634155], [2.285969, 18.158952, 7.042389], [3.258724, 17.498146, 10.58596], [1.293041, 0.302466, 11.553908], [2.362268, 1.865731, 9.60232], [5.585621, 18.184173, 13.135651], [3.348525, 1.21789, 13.138433], [2.069784, 13.700173, 7.05096], [2.179648, 15.932221, 8.64069], [0.127079, 15.033338, 7.052009], [1.103274, 14.37499, 10.594359], [5.479363, 15.940192, 11.559674], [-0.037032, 17.496233, 9.609237], [3.440946, 15.046536, 13.167691], [0.925749, 16.839041, 13.180173], [4.362918, 15.250788, 19.890427], [3.238488, 17.062171, 18.204343], [2.149361, 15.130378, 16.708834], [1.098253, 13.34127, 19.951118], [-0.028476, 15.191081, 18.315498], [5.485055, 13.290644, 16.770944], [4.421168, 11.423748, 19.947485], [3.297872, 13.317857, 18.370714], [2.219199, 11.463667, 16.767385], [1.157441, 9.509712, 19.878334], [0.031145, 11.443489, 18.37429], [5.551287, 9.63683, 16.699399], [4.489677, 7.628567, 19.778487], [3.360177, 9.570556, 18.30188], [2.296062, 7.772995, 16.597712], [1.216231, 5.766748, 19.67238], [0.090036, 7.700353, 18.184138], [5.613565, 5.887366, 16.498729], [4.54167, 3.924778, 19.614391], [3.410254, 5.825998, 18.08362], [2.340372, 3.967759, 16.439754], [1.259765, 2.092794, 19.61815], [0.130788, 3.943424, 18.009784], [5.647957, 2.033658, 16.435103], [4.573697, 0.248881, 19.684121], [3.446884, 2.062978, 18.015257], [2.359608, 0.11552, 16.510932], [1.046978, 17.145049, 19.79393], [0.167801, 0.182912, 18.089944], [5.429362, 16.977759, 16.61754]]}}, "notes_on_the_results": {"warnings": ["One barrier is too near zero for this method to settle the type of alignment.", "In this cell SnSe₂ ripples by 0.3 Å from crest to trough, in r²SCAN+rVV10. The spacing is between the faces' mean heights, and the binding is against the sheets held in that shape. The cell compresses that sheet, which probably enlarges the ripple."]}, "run_times": ["relaxation in r²SCAN+rVV10, in our DFT code (78 atoms): 386 s on 16 vCPUs (Intel Xeon).", "single point in r²SCAN+rVV10, in our DFT code, 2 runs (48 to 78 atoms): 55 to 69 s each on 16 vCPUs (AMD EPYC).", "single point in r²SCAN+rVV10, in our DFT code (30 atoms): 76 s on 8 vCPUs (Intel Xeon)."]}